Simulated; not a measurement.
{"formula": "C7H7MgNO6", "space_group": "C2/c", "property": "Seebeck coefficient against doping and temperature", "of": {"carriers": "holes"}, "method": {"name": "Boltzmann equation at a constant relaxation time, on r²SCAN's bands with spin–orbit coupling and without rVV10", "program": "The DFT code and BoltzTraP2 26.3.1", "known_error": "In our only tests with gaps over 1 eV in r²SCAN, on three oxides and TiCoSb, whose gaps reach 2.2 eV, it fell short of all 14 measured coefficients, typically by a third."}, "notes": ["BoltzTraP2 interpolated the bands from 72 k-points that symmetry leaves distinct, and misses further points near the edges by about 2 meV.", "Each mass is that of one parabolic band with as many holes and the same conductivity or Seebeck coefficient.", "While one sign of carrier conducts, the coefficient depends on how the relaxation time changes with energy, and not on its length. The second set of values has scattering in proportion to the density of states, which in doped crystals missed measurements by more, nearly always falling short, and sometimes had the wrong sign.", "Doping only moves the Fermi level in the static crystal's bands, which is crude at 10²¹ per cm³. Phonon drag and polarons are left out, and whether the crystal can be so doped or so heated isn't calculated.", "The remaining notes are on the crystal's structure and ground state.", "The gap in r²SCAN+rVV10 is typically 20 to 30% too narrow, by our tests."], "caution": "Some of these results are doubtful; see the notes after them.", "structure": {"cell": {"a": 9.878, "b": 12.023, "c": 7.066, "beta": 107.09}, "sites": [["N", "4e", 0, 0.1515, 0.25], ["H", "4e", 0, 0.8289, 0.25], ["H", "8f", 0.0757, 0.3992, 0.6255], ["H", "8f", 0.1184, 0.2743, 0.61], ["H", "8f", 0.1974, 0.1419, 0.2089], ["Mg", "4e", 0, 0.3415, 0.25], ["C", "4e", 0, 0.9191, 0.25], ["C", "8f", 0.1111, 0.0937, 0.2314], ["C", "8f", 0.1183, 0.0219, 0.7381], ["C", "8f", 0.2487, 0.4211, 0.2673], ["O", "8f", 0.047, 0.3308, 0.5479], ["O", "8f", 0.139, 0.4788, 0.2522], ["O", "8f", 0.2459, 0.317, 0.2851]], "relaxed_in": "r²SCAN+rVV10", "starting_structure": "a measured one from the Crystallography Open Database"}, "values": {"net_doping_per_cm3": [1e+18, 1e+19, 1e+20, 1e+21], "seebeck_coefficient_microvolt_per_K": {"300 K": [717, 518, 322, 136], "600 K": [792, 594, 396, 199], "900 K": [827, 629, 430, 232]}, "seebeck_coefficient_with_scattering_by_density_of_states_microvolt_per_K": {"300 K": [654, 456, 259, 75], "600 K": [745, 547, 349, 153], "900 K": [791, 593, 394, 196]}, "seebeck_coefficient_by_axis_microvolt_per_K": {"best conducting": {"300 K": [706, 508, 311, 123], "600 K": [779, 581, 383, 185], "900 K": [814, 615, 417, 218]}, "second": {"300 K": [738, 540, 344, 158], "600 K": [810, 611, 413, 216], "900 K": [840, 641, 443, 244]}, "third": {"300 K": [711, 513, 317, 148], "600 K": [826, 628, 430, 240], "900 K": [891, 693, 495, 301]}}, "conductivity_over_relaxation_time_1e18_per_ohm_m_s": {"300 K": [0.0051, 0.051, 0.5, 3.9], "600 K": [0.0024, 0.024, 0.23, 2.0], "900 K": [0.0015, 0.015, 0.14, 1.3]}, "conductivity_over_relaxation_time_by_axis_1e18_per_ohm_m_s": {"best conducting": {"300 K": [0.01, 0.1, 0.98, 7.4], "600 K": [0.0043, 0.042, 0.42, 3.6], "900 K": [0.0025, 0.025, 0.24, 2.2]}, "second": {"300 K": [0.0047, 0.047, 0.47, 4.0], "600 K": [0.0026, 0.026, 0.26, 2.3], "900 K": [0.0017, 0.017, 0.17, 1.6]}, "third": {"300 K": [0.00047, 0.0047, 0.045, 0.33], "600 K": [0.00025, 0.0025, 0.024, 0.22], "900 K": [0.00019, 0.0019, 0.019, 0.18]}}, "fermi_level_below_the_valence_band_top_eV": {"300 K": [-0.16, -0.1, -0.04, 0.03], "600 K": [-0.39, -0.28, -0.16, -0.03], "900 K": [-0.64, -0.46, -0.28, -0.1]}, "conductivity_mass_in_electron_masses": {"300 K": [5.5, 5.5, 5.7, 7.2], "600 K": [12, 12, 12, 14], "900 K": [19, 19, 19, 21]}, "seebeck_mass_in_electron_masses": {"300 K": [5.6, 5.6, 5.6, 5.3], "600 K": [5.0, 5.0, 5.0, 4.8], "900 K": [4.4, 4.4, 4.4, 4.2]}, "highest_power_factor_over_relaxation_time_1e10_W_per_m_K2_s": {"300 K": 7.9, "600 K": 8.1, "900 K": 7.1}, "doping_at_that_power_factor_per_cm3": {"300 K": 5e+20, "600 K": 1e+21, "900 K": 1e+21}, "seebeck_coefficient_at_that_power_factor_microvolt_per_K": {"300 K": 183, "600 K": 199, "900 K": 232}, "gap_of_these_bands_eV": 3.8}, "ground_state": {"method": "r²SCAN+rVV10", "program": "dft", "energy_above_hull_meV_per_atom": 145, "magnetic_order": "none"}, "notes_on_the_results": {"notes": ["The holes are so heavy that they may hop rather than move in bands, which the calculation assumes.", "The bands have a gap of 3.80 eV, against a gap of 3.80 eV without spin–orbit coupling.", "Within 0.3 eV of their top, the valence bands have maxima at Γ (one valley), at the zone-boundary point k = (0, 0, 0.5) (one valley, 0.02 eV lower) and at Γ (one valley, shared by 2 bands, 0.11 eV lower). Here k is in the reciprocal axes of the conventional cell. Valleys with a barrier of under 15 meV between them count as one.", "The values without an axis are for grains of all orientations side by side. In so low a symmetry the axes are the conductivity's principal ones, which are found anew at each doping and temperature. It can conduct under 5% as well along the third as it does at best, so the coefficient there is of little use.", "The highest power factor is sought among the dopings of 10¹⁷ to 10²¹ per cm³ that give the coefficient the carriers' own sign, and leave the Fermi level within 0.5 eV of the gap. At 600 and 900 K it is still rising at one of those limits."]}, "run_times": {"this_property": ["r²SCAN single point (44 atoms, 24 k-points): 16 s on 4 vCPUs (AMD EPYC).", "r²SCAN single point (44 atoms, 96 k-points): 13 s on 16 vCPUs (AMD EPYC).", "r²SCAN single point with band energies, 3 runs (44 atoms, 24 k-points): from 12 s (bands at 27 k-points) to 15 s (bands at 68 k-points) on 16 vCPUs (AMD EPYC), summing to 41 s.", "r²SCAN+SOC single point with band energies, 2 runs (44 atoms, 24 k-points): 24 s (bands at 34 k-points) and 1.9 min (bands at 78 k-points) on 16 vCPUs.", "BoltzTraP2, band interpolation and Boltzmann transport (44 atoms, 21 bands, 72 irreducible k-points): 6 s on 4 vCPUs (AMD EPYC).", "BoltzTraP2, band interpolation and search for valleys (44 atoms, 21 bands, 72 irreducible k-points): 3 s on 4 vCPUs (AMD EPYC).", "Together these used 53 vCPU-minutes."]}}